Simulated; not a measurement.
{"formula": "Pt0.733Ag0.267S", "space_group": "P4_2/mmc", "property": "random alloy", "of": {"alloy": "Pt1-xAgxS", "x": 0.267}, "method": {"name": "r²SCAN on a special quasirandom cell of 60 atoms, at 0 K and without the entropy of mixing", "program": "The DFT code, and icet 4.0 for the arrangement", "known_error": "We have no test on such alloys, and in our tests on eight alloys of two metals, the mixing energy missed the measured or fitted one by 17 meV per atom on average, and by 48 in Cu–Au."}, "notes": ["The distances are means over each shared site's 4 nearest atoms.", "The formation energy is relative to fcc Ag, fcc Pt and orthorhombic S₈."], "caution": "Some of these results are doubtful; see the notes after them.", "structure": {"cell": {"a": 3.561, "c": 6.209}, "sites": [[{"Pt": 0.733, "Ag": 0.267}, "2c", 0, 0.5, 0], ["S", "2e", 0, 0, 0.25]], "relaxed_in": "r²SCAN", "starting_structure": "one between the relaxed PtS and AgS, both begun in the structure of PtS, which is a measured one from the Crystallography Open Database"}, "values": {"mixing_energy_meV_per_atom": 12.5, "interaction_parameter_eV_per_shared_site": 0.128, "formation_energy_eV_per_atom": -0.391, "net_spin_moment_μB_per_atom": 0.01, "density_g_per_cm3": 8.6, "volume_Å3_per_atom": 19.68, "volume_above_vegards_law_percent": 0.3, "mean_nearest_neighbour_distances_Å": {"Pt–S": 2.33, "Ag–S": 2.47}}, "ground_state": {"method": "r²SCAN", "program": "dft", "energy_above_hull_meV_per_atom": 51}, "notes_on_the_results": {"notes": ["The cell has no gap in r²SCAN, so HSE06 wasn't run.", "Among measured and predicted phases the hull is of PtS (P4_2/mmc), Ag2S (Cmcm) and PtS2 (P-3m1), and lies 38 meV per atom below the end members in this structure, from which the mixing energy is taken.", "The mixing energy takes the end members on the cell's own k-points, and would be 12.6 meV per atom with them on their usual meshes. In our tests on small cells of metals, the k-points left errors of up to 4 meV per atom in the mixing energy.", "Neither end member was found to have moments, and the cell was started with parallel spins on Ag. Another cell, which was started without spin, gave a mixing energy of 12.5 meV per atom, at x = 0.267. No other start was tried, so a lower state may exist.", "The structure is the supercell's average, in PtS's symmetry, and the atoms lie up to 0.36 Å from its sites. A learned potential took the relaxation's first steps, and DFT finished it."]}, "run_times": {"this_property": ["r²SCAN single point, 4 runs (4 atoms): from 3 s (128 k-points, spin-polarised) to 6 s (150 k-points) on 4 vCPUs (Intel Xeon), summing to 16 s.", "r²SCAN relaxation (4 atoms, 294 k-points, 5 steps): 5 s on 4 vCPUs (Intel Xeon).", "r²SCAN single point with band energies, 3 runs (4 atoms, 294 k-points): from 4 s (bands at 11 k-points) to 6 s (bands at 167 k-points) on 4 vCPUs (Intel Xeon), summing to 14 s.", "r²SCAN+SOC single point with band energies (4 atoms, 150 k-points, bands at 12 k-points): 9 s on 4 vCPUs (Intel Xeon).", "The learned potential PET-MAD, first guess at the structure, which DFT may not use (4 atoms): 15 s on 4 vCPUs (AMD EPYC).", "r²SCAN single point, 4 runs (4 atoms): from 4 s (384 k-points, light settings) to 6 s (384 k-points, spin-polarised, light settings) on 4 vCPUs (AMD EPYC), summing to 22 s.", "r²SCAN single point, 4 runs: from 15 s (4 atoms, 1,440 k-points) to 7.7 min (60 atoms, 96 k-points, spin-polarised) on 16 vCPUs (AMD EPYC), summing to 11 min.", "r²SCAN relaxation (4 atoms, 392 k-points, 5 steps): 10 s on 4 vCPUs (AMD EPYC).", "r²SCAN relaxation, 4 runs: from 9 s (4 atoms, 2,268 k-points, 5 steps) to 9.1 min (60 atoms, 36 k-points, spin-polarised, 6 steps) on 16 vCPUs (AMD EPYC), summing to 20 min.", "r²SCAN single point with band energies (4 atoms, 486 k-points, bands at 234 k-points): 13 s on 4 vCPUs (AMD EPYC).", "The learned potential PET-OMat, relaxations of the shaken end members, with the choice of their supercell (60 atoms): 43 s on 4 vCPUs (AMD EPYC).", "icet and the learned potential PET-OMat, search for a special quasirandom structure, and its relaxation to start DFT from (60 atoms): 62 s on 4 vCPUs (AMD EPYC).", "Together these used 8.7 vCPU-hours.", "Of these, the runs added for a random alloy's supercell (methods run: r²SCAN, a learned potential) used 8.7 vCPU-hours.", "A calculation may also rest on runs that weren't added for it.", "Its runs, timed or not, include those on its pure end members."]}}